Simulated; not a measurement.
{"formula": "Ti2V4As3N3", "space_group": "C2/c", "property": "altermagnetism and spin splitting", "method": {"name": "r²SCAN", "program": "dft", "known_error": "Its classing of a given order agreed with a second analysis for all 137 antiferromagnets in our tests, so it is as sure as the calculated order and structure."}, "notes": ["In the calculated order, spins are opposed in all of the V2–V2 pairs at 2.67 Å and in all of the V1–V2 pairs at 2.67 Å. An element's sites are numbered as they come in the structure. The real crystal's pattern can be another.", "The remaining notes are on the crystal's structure and ground state.", "r²SCAN can give a metal moments that are too large, or that the real one lacks, and can choose the wrong order."], "values": {"is_altermagnet": false, "largest_spin_moment_within_a_sphere_μB": 1.01}, "structure": {"cell": {"a": 9.403, "b": 5.436, "c": 11.868, "beta": 105.35}, "sites": [["Ti", "8f", 0.0529, 0.0846, 0.9032], ["V", "8f", 0.1125, 0.4213, 0.0868], ["V", "8f", 0.2185, 0.414, 0.4134], ["As", "4e", 0, 0.5678, 0.25], ["As", "8f", 0.1742, 0.0917, 0.2496], ["N", "4c", 0.25, 0.25, 0], ["N", "8f", 0.0808, 0.2429, 0.5001]], "relaxed_in": "r²SCAN", "starting_structure": "a calculated one from the Open Quantum Materials Database"}, "ground_state": {"method": "r²SCAN", "program": "dft", "energy_above_hull_meV_per_atom": 126, "magnetic_order": "antiferromagnetic"}, "notes_on_the_results": {"notes": ["It isn't an altermagnet, since an inversion takes one spin's atoms to the other's, which makes the two spins' bands the same at every k-point. None of the orders that were searched is one."]}}